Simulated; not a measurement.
{"formula": "HgCd3Te4", "space_group": "P-4m2", "property": "piezoelectric response", "method": {"name": "r²SCAN+rVV10, from the Berry phases and stresses of strained cells, the Born charges and the vibrations at Γ, at 0 K, with the response to a field in r²SCAN", "program": "dft", "known_error": "In our tests of r²SCAN on three crystals like wurtzite, d₃₃ was 2 to 20% from the measured one, and a soft crystal's coefficients, or those whose electrons' and atoms' parts largely cancel, can be much further off."}, "notes": ["The coefficients are the independent ones of one domain, in Voigt's notation, with x along a and y in the plane of a and b. e is for a held strain, and d for a free crystal.", "The remaining notes are on the crystal's structure and ground state.", "The ground state's two gaps alone don't show whether spin–orbit coupling has inverted the bands.", "Without spin–orbit coupling, a narrow gap in r²SCAN+rVV10 of a compound of Sb, Te, Hg or Tl can be too wide as well as too narrow.", "With spin–orbit coupling a gap in r²SCAN+rVV10 is usually too narrow, unless the bands are inverted, so it needn't be nearer the real one than the gap without."], "caution": "Some of these results are doubtful; see the notes after them.", "values": {"largest_longitudinal_e_C_per_m2": 0.11, "largest_longitudinal_d_pC_per_N": 2.8, "largest_shear_d_pC_per_N": 5.0, "size_of_hydrostatic_d_pC_per_N": 0.0, "largest_longitudinal_g_mV_m_per_N": 24.3, "largest_thickness_coupling_k2_percent": 0.1, "largest_shear_thickness_coupling_k2_percent": 0.4, "largest_clamped_film_e31f_C_per_m2": 0.1, "largest_harvesting_figure_GPa": 0.1, "e_C_per_m2": {"e15": -0.1, "e31": -0.09}, "d_pC_per_N": {"d15": -5.0, "d31": -2.3}, "elastic_constants_GPa": {"C11": 65.1, "C12": 26.1, "C13": 37.7, "C33": 53.1, "C44": 19.4, "C66": 7.8}}, "structure": {"cell": {"a": 4.612, "c": 13.029}, "sites": [["Hg", "1a", 0, 0, 0], ["Cd", "1d", 0, 0, 0.5], ["Cd", "2f", 0.5, 0.5, 0.2501], ["Te", "2g", 0, 0.5, 0.1256], ["Te", "2g", 0, 0.5, 0.625]], "relaxed_in": "r²SCAN+rVV10", "starting_structure": "a calculated one from the Alexandria database"}, "ground_state": {"method": "r²SCAN+rVV10", "program": "dft", "energy_above_hull_meV_per_atom": 3, "magnetic_order": "none"}, "notes_on_the_results": {"notes": ["The longitudinal e is largest in size along (x, y, z) = (0.82, 0.00, 0.58), at −0.11 C/m². Of that, +0.79 comes from the electrons with the atoms held, and −0.90 from the atoms' shifts.", "A plate's most nearly longitudinal thickness vibration has a coupling k² of up to 0.1%, with the plate's normal along (x, y, z) = (0.81, 0.00, 0.58). Along it, the static permittivity with the cell held is 13.1, and the stiffness against stretching is 69 GPa. A shear thickness vibration's k² is up to 0.4%, with the normal along a.", "In a film that its substrate holds in the plane, the transverse coefficient e₃₁,f, which is the charge on its faces for a stretch in the plane, is up to 0.10 C/m² in size, with the film's normal along (x, y, z) = (0.82, 0.00, 0.58). The harvesting figure e₃₁,f²/ε is up to 0.1 GPa, with the normal along (x, y, z) = (0.81, 0.00, 0.58), where the film's relative permittivity is 13.1.", "In size, the largest longitudinal d is 2.8 pC/N, along (x, y, z) = (0.82, 0.00, 0.58). The largest voltage coefficient g of a plate with electrodes on its faces, which is d over the free crystal's permittivity, both along its normal, is 24.3 mV m/N, along (x, y, z) = (0.81, 0.00, 0.59). The largest shear coefficient of any cut is 5.0 pC/N in size, with the field along a, and the shear in a plane that contains the field. The crystal isn't polar, so an equal pressure on all sides gives no polarisation.", "The electrons' and the atoms' parts largely cancel, so e and the figures that follow from it are rough.", "Spin–orbit coupling may invert the bands, and these values, which leave it out, could then be far off."]}, "run_times": {"this_property": ["r²SCAN+rVV10 finite-difference Γ-point phonons with their ground state (8 atoms, 128 k-points): 3.7 min on 16 vCPUs (AMD EPYC).", "r²SCAN DFPT permittivity and Born charges with their ground state, 2 runs (8 atoms): 6.6 min (128 k-points, 400-point k-mesh for the field's response in a reduced basis) and 12 min (588 k-points, 5,760-point k-mesh for the field's response in a reduced basis) on 16 vCPUs (AMD EPYC).", "r²SCAN+rVV10 single point with Berry-phase polarisation (8 atoms, 400 k-points): 2.0 min on 4 vCPUs (AMD EPYC).", "r²SCAN+rVV10 single point with Berry-phase polarisation, 4 runs (8 atoms, 400 k-points): 75 to 81 s each on 16 vCPUs (AMD EPYC), summing to 5.2 min.", "Together these used 7.6 vCPU-hours."]}}